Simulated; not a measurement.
{"formula": "C4H14Br4N2Pb", "space_group": "P-1", "property": "relaxed structure and formation energy", "method": {"name": "r²SCAN+rVV10", "program": "our DFT code", "known_error": "On molecular and organic crystals with hydrogen in our tests, none with a Hubbard U, it put 14 formation energies 0.1 eV per atom below their measured enthalpies, and made volumes 5% too small, on average. Its competing phases and elements may have used one too. Put on one zero, their energies agreed within 0.13 meV per atom in nine of ten, but about one magnetic run in fifty ended in another state."}, "notes": ["The values with spin–orbit coupling rest on a further run, with no atom moved. All the others leave it out. In our tests on six compounds, our DFT code and VASP differed by 0.01 eV per atom on average in the coupling's effect on the formation energy.", "The hull is built from a list of measured and predicted phases of these elements, in the same method. Most of those were relaxed by a learned potential and then loosely by DFT, which in a few left the potential's cell as it was.", "Without spin–orbit coupling, which lowers free atoms of Tl, Pb, Bi and Po, the cohesive energy is too high.", "The formation energy leaves out zero-point energy, which matters with so much hydrogen, and in our tests those of compounds rich in N–H bonds lay 0.06 to 0.19 eV per atom below their measured enthalpies.", "An organic compound can lie far above the hull and still keep, since its bonds change only over high barriers.", "The groups are judged by their atoms' distances, and leave out bonds to metals.", "A label such as N1 counts that element's sites, in the structure's order.", "The formation energy is relative to N₂ molecules, H₂ molecules, fcc Pb, graphite and solid Br₂.", "Our list of phases has no other structure of this formula, so none was compared.", "Without spin–orbit coupling, the gap in r²SCAN+rVV10 of a halide of Tl or Pb is typically about 10% too narrow.", "With spin–orbit coupling a gap in r²SCAN+rVV10 is usually too narrow, so it needn't be nearer the real one than the gap without."], "values": {"formation_energy_eV_per_atom": -0.443, "energy_above_hull_meV_per_atom": 49, "cohesive_energy_eV_per_atom": 3.73, "band_gap_eV": 2.88, "gap_is_direct": true, "least_direct_gap_eV": 2.88, "density_g_per_cm3": 3.17, "volume_Å3_per_atom": 12.93, "magnetic_order": "none", "formation_energy_with_spin_orbit_eV_per_atom": -0.431, "band_gap_with_spin_orbit_eV": 2.08, "least_direct_gap_with_spin_orbit_eV": 2.08, "covalent_groups_of_non_metals_per_formula_unit": {"C4H14N2": 1}, "dimensions_of_bonding": 2, "is_polar": false, "nearest_neighbours_Å": {"N–H": 1.03, "H–C": 1.09, "H–Br": 2.29, "Pb–Br": 2.99}, "neighbours": {"N1 and N2": "3 H at 1.03 to 1.04 Å and 1 C at 1.49 Å", "H1, H2, H3, H6, H8 and H11": "1 N at 1.03 to 1.04 Å, facing 1 Br at 2.29 to 2.46 Å (N–H···Br 147 to 176°)", "H4, H5, H7, H9, H10, H12, H13 and H14": "1 C at 1.09 to 1.10 Å", "Pb1 and Pb2": "6 Br at 2.99 to 3.04 Å [PbBr₆ octahedron, angles 86 to 94°]", "C1 and C3": "2 H at 1.09 to 1.10 Å (106 to 107° apart) and 2 C at 1.51 to 1.53 Å (C–C–C 110 to 114°)", "C2 and C4": "2 H at 1.09 Å (109° apart), 1 N at 1.49 Å and 1 C at 1.51 to 1.52 Å (N–C–C 111 to 113°)", "Br1 and Br3": "1 H at 2.29 to 2.31 Å (bonded to another atom) and 1 Pb at 2.99 to 3.01 Å", "Br2 and Br4": "1 H at 2.42 to 2.46 Å (bonded to another atom) and 2 Pb at 3.00 to 3.04 Å (Pb–Br–Pb 145 to 148°)"}, "lowest_mixture_of_other_formulas": [{"formula": "NH4Br", "space_group": "P-43m", "share_of_atoms": 0.48, "formation_energy_eV_per_atom": -0.6, "structure_is_from": "the Materials Project"}, {"formula": "CH4", "space_group": "I-43m", "share_of_atoms": 0.3, "formation_energy_eV_per_atom": -0.258, "structure_is_from": "the Materials Project"}, {"formula": "PbBr2", "space_group": "Pnma", "share_of_atoms": 0.12, "formation_energy_eV_per_atom": -1.055, "structure_is_from": "the Materials Project"}, {"formula": "C", "share_of_atoms": 0.1}], "energy_above_that_mixture_meV_per_atom": 49}, "measured": ["Measured at 173 K: a = 8.007 Å, b = 8.389 Å, c = 10.586 Å, α = 78.57°, β = 70.44° and γ = 89.19° (Lemmerer and Billing, CrystEngComm, 2012; COD 7207474). The relaxed volume is 1.4% smaller. In the measured cell, the relaxed fractional coordinates put every atom but H within 0.07 Å of its measured place, and every H within 0.22 Å. A measured place of H is often rough, above all where it was found with X-rays, which hardly see H and put it too near the atom that it is bonded to.", "Measured: volume 13.11 Å³/atom (173 K, diffraction)."], "structure": {"cell": {"a": 7.983, "b": 8.365, "c": 10.508, "alpha": 78.48, "beta": 70.29, "gamma": 89.08}, "sites": [["N", "2i", 0.0865, 0.4929, 0.7442], ["N", "2i", 0.3509, 0.9966, 0.2641], ["H", "2i", 0.0285, 0.4693, 0.2754], ["H", "2i", 0.0743, 0.3673, 0.7712], ["H", "2i", 0.0918, 0.5397, 0.8263], ["H", "2i", 0.1325, 0.734, 0.5108], ["H", "2i", 0.2127, 0.8001, 0.6296], ["H", "2i", 0.2217, 0.947, 0.2948], ["H", "2i", 0.2583, 0.4647, 0.551], ["H", "2i", 0.3443, 0.1209, 0.2342], ["H", "2i", 0.3631, 0.5318, 0.6574], ["H", "2i", 0.3624, 0.034, 0.4509], ["H", "2i", 0.4268, 0.9515, 0.1797], ["H", "2i", 0.4495, 0.7097, 0.3589], ["H", "2i", 0.4291, -0.0092, 0.6744], ["H", "2i", 0.4734, 0.2394, 0.5163], ["Pb", "1a", 0, 0, 0], ["Pb", "1e", 0.5, 0.5, 0], ["C", "2i", 0.2419, 0.7231, 0.5525], ["C", "2i", 0.2495, 0.5471, 0.6211], ["C", "2i", 0.4202, 0.7817, 0.4395], ["C", "2i", 0.4324, 0.9623, 0.3748], ["Br", "2i", 0.0635, 0.1137, 0.6966], ["Br", "2i", 0.2138, 0.7077, 0.9406], ["Br", "2i", 0.2925, 0.3885, 0.3002], ["Br", "2i", 0.3343, 0.206, 0.9478]], "relaxed_in": "r²SCAN+rVV10", "before_relaxation": {"source": "a measured one from the Crystallography Open Database", "space_group": "P-1", "cell": {"a": 8.007, "b": 8.389, "c": 10.586, "alpha": 78.57, "beta": 70.44, "gamma": 89.19}, "sites": [["N", "2i", 0.0848, 0.4991, 0.7451], ["N", "2i", 0.3524, 0.9943, 0.2587], ["H", "2i", 0.0151, 0.4741, 0.2754], ["H", "2i", 0.0815, 0.3894, 0.7753], ["H", "2i", 0.0906, 0.5506, 0.8116], ["H", "2i", 0.1426, 0.7351, 0.5129], ["H", "2i", 0.2165, 0.7945, 0.62], ["H", "2i", 0.2423, 0.9435, 0.2893], ["H", "2i", 0.2492, 0.4789, 0.5548], ["H", "2i", 0.3439, 0.1036, 0.2345], ["H", "2i", 0.3522, 0.5367, 0.6456], ["H", "2i", 0.3734, 0.0244, 0.4401], ["H", "2i", 0.4226, 0.9566, 0.1847], ["H", "2i", 0.4306, 0.7166, 0.3673], ["H", "2i", 0.4405, 0.0043, 0.669], ["H", "2i", 0.4892, 0.2407, 0.5235], ["Pb", "1a", 0, 0, 0], ["Pb", "1e", 0.5, 0.5, 0], ["C", "2i", 0.2401, 0.7247, 0.5514], ["C", "2i", 0.2439, 0.5502, 0.6201], ["C", "2i", 0.4137, 0.7821, 0.4383], ["C", "2i", 0.432, 0.9599, 0.3701], ["Br", "2i", 0.0631, 0.1145, 0.7006], ["Br", "2i", 0.2167, 0.711, 0.9441], ["Br", "2i", 0.2979, 0.3893, 0.2967], ["Br", "2i", 0.329, 0.2097, 0.9498]]}}, "notes_on_the_results": {"notes": ["DFT reaches this structure both by itself and after a learned potential has taken the relaxation's first steps. No distortion of lower symmetry was looked for, except any that an order of spins or orbitals brings, so the crystal may be unstable against one.", "Through its 6 Br, each Pb shares corners with 4 Pb (Pb–Br–Pb 145 to 148°). That count leaves out N and C.", "The strongest bonds, judged by their lengths, form layers and separate C₄H₁₄N₂ groups, and the shortest contact between those is H–H at 2.27 Å. That joins two of one kind of part, and not parts of different kinds. Between atoms other than H it is N–Br at 3.32 Å.", "The relaxed crystal is itself among the listed phases, and the Materials Project or the COD lists a sample in its space group.", "No moments survive from a start with parallel spins.", "The band gap is direct, at Γ."]}, "run_times": {"relaxation_and_ground_state": ["The learned potential PET-MAD, first guess at the structure, which DFT may not use (50 atoms): 28 s on 4 vCPUs (AMD EPYC).", "Our DFT code, r²SCAN+rVV10 single point, 3 runs (50 atoms): from 8 s (12 k-points) to 19 s (18 k-points, spin-polarised) on 16 vCPUs (AMD EPYC), summing to 38 s.", "Our DFT code, r²SCAN+rVV10 relaxation, 4 runs (50 atoms): from 9 s (12 k-points, 4 steps) to 27 s (18 k-points, 9 steps) on 16 vCPUs (AMD EPYC), summing to 73 s.", "Our DFT code, r²SCAN+rVV10 single point with band energies, 2 runs (50 atoms, 18 k-points): 10 s (bands at 7 k-points) and 25 s (bands at 76 k-points) on 16 vCPUs (AMD EPYC).", "Our DFT code, r²SCAN+rVV10+SOC single point with band energies, 2 runs (50 atoms, 12 k-points): 23 s (bands at 11 k-points) and 38 s (with a search for the band edges over many further k-points) on 16 vCPUs (AMD EPYC).", "Together these used 57 vCPU-minutes."]}}